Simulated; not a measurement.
{"formula": "Sr4AlSn3", "space_group": "Pmm2", "property": "optical response and colour of a metal", "method": {"name": "r²SCAN", "program": "dft", "known_error": "In our tests on 21 metals, its reflectance near 633 nm missed the measured one by 4 percentage points in the median, but by 19 to 28 in copper, TiN and AuAl₂, and in an earlier test by 38 in VN."}, "notes": ["The spectrum is that of independent particles, without local fields or spin–orbit coupling. The free electrons' damping isn't calculated, but taken as 0.1 eV. The transitions between bands are smeared by 0.1 eV, and their lifetimes, which would smooth peaks and dips, are left out.", "A reflectance is a flat surface's at normal incidence, and the colour is that of its mirror reflection in daylight. They and ε are means over polarisations. The film is free-standing and has that mean ε, and the sunlight is AM1.5G. The sphere is far smaller than the wavelength, and a value for a range is a mean over photon energy. The dip is the lowest clear local minimum from 390 to 750 nm, and its place is only rough.", "The lowest plasmon is taken as the first energy at which ε₁ rises through zero with an ε₂ under 2, or under 5 if that zero is sharp. The strongest peak of energy loss can lie far higher. Over 8 eV ε₁ often grazes zero, so the plasmon can be many eV wide, and another zero could have counted. Its energy hasn't been tested against measurement."], "values": {"unscreened_plasma_energy_of_free_electrons_eV": 2.06, "least_unscreened_plasma_energy_over_polarisations_eV": 0.59, "polarisation_of_plasmon_and_onset": "along b", "lowest_plasmon_eV": 10.94, "interband_onset_eV": null, "reflectance_percent": {"450 nm": 41, "550 nm": 46, "633 nm": 41, "650 nm": 40}, "permittivity_at_633_nm": {"ε1": 11, "ε2": 13}, "dip_in_reflectance": {"wavelength_nm": 450, "reflectance_percent": 41}, "interband_ε2": {"0.5 eV": 5.3, "0.75 eV": 6.3, "1 eV": 10, "1.25 eV": 9.7, "1.5 eV": 11, "2 eV": 13, "3 eV": 11, "5 eV": 5.4}, "colour_CIELAB": {"L*": 73, "a*": -5, "b*": 2, "C*": 5}, "sunlight_absorbed_by_an_opaque_piece_percent": 59, "daylight_through_a_10_nm_film_percent": 27, "width_of_hyperbolic_range_eV": 0.4, "absorption_of_a_small_sphere_in_water_um2_per_um3": {"400 to 700 nm": 13, "700 to 1350 nm": 5.3}, "mean_interband_ε2_from_800_to_2500_nm": 8.5}, "structure": {"cell": {"a": 4.545, "b": 5.03, "c": 12.088}, "sites": [["Sr", "1a", 0, 0, 0], ["Sr", "1b", 0, 0.5, 0.4963], ["Sr", "1c", 0.5, 0, 0.7232], ["Sr", "1d", 0.5, 0.5, 0.2253], ["Al", "1a", 0, 0, 0.2922], ["Sn", "1b", 0, 0.5, 0.7838], ["Sn", "1c", 0.5, 0, 0.4322], ["Sn", "1d", 0.5, 0.5, 0.9377]], "relaxed_in": "r²SCAN", "starting_structure": "a guess, made by putting other elements into a known structure and scaling its cell"}, "ground_state": {"method": "r²SCAN", "program": "dft", "energy_above_hull_meV_per_atom": 28, "magnetic_order": "none"}, "notes_on_the_results": {"notes": ["The free electrons' plasma energy is 2.06 eV (1.9 along a, 3.0 along b and 0.6 along c). The plasmon is given for light polarised along b, where the crystal conducts best. That polarisation's ε₁ first rises through zero at 0.97 eV, but with an ε₂ of 5.4 that is too damped to count as a plasmon. The lowest zero that is sharp, or has little loss, is the plasmon at 10.94 eV.", "Up to 8 eV, the mean ε₂ of the transitions between bands has a local peak of 17 at 2.3 eV. For light polarised along b, the ε₂ of the transitions between bands is already over 1 at 0.3 eV, the lowest energy that is looked at, so no onset is given. A clear window, in which it stays under 1 just above the plasmon, is looked for only where the plasmon lies under 5 eV.", "At 633 nm, by axis, ε is 8.0 + 18i along a, 9.1 + 6.4i along b and 15 + 13i along c. Depending on the polarisation, it reflects 47% along a, 31% along b and 43% along c, a contrast of 16 points.", "The absorption of a small sphere of it in water has no strong, clear peak between 0.5 and 5 eV, but rises to 94 μm² per μm³ by 5 eV. The sphere's plasmon needs ε₁ near −3.5 and a small ε₂.", "From 0.3 eV, the lowest energy that is looked at, to 0.70 eV the crystal is hyperbolic: ε₁ is negative for one polarisation and positive for another, and in both larger in size than ε₂. The loss matters least at 0.44 eV, where ε is 2.8 + 7.3i along a, −35 + 14i along b and 21 + 8.0i along c. Its upper end is set by the negative ε₁, and just beyond it ε is −5.8 + 6.0i along b."]}, "run_times": {"this_property": ["r²SCAN single point with independent-particle optics (8 atoms, 240 k-points, 120-point k-mesh for the optics, 137 bands, k·p interpolation between the k-points): 99 s on 4 vCPUs (AMD EPYC)."]}}